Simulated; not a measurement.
{"formula": "CrNb2S6", "space_group": "C2/m", "property": "magnetic ground state among collinear orders", "method": {"name": "r²SCAN+rVV10", "program": "dft", "known_error": "On metals of V to Ni other than oxides and halides in our tests, it told rightly whether a magnet has a net moment or is an antiferromagnet in 82 of 96, made strong magnets' net moments 14% too large on average, and gave moments to 13 of 22 that have no magnetic order. Its competing phases and elements may have used one too. Put on one zero, their energies agreed within 0.13 meV per atom in nine of ten, but about one magnetic run in fifty ended in another state."}, "notes": ["The moments are spins alone, and a site's is that within a sphere whose radius is about 0.4 of its atom's shortest bond.", "Moments that are too large can reverse the polarisation's sign, as they do in iron.", "In our tests, without rVV10, r²SCAN made most magnetic metals' net moments too large, a few by over half. A weak moment can be several times too large, and even a large one may not be real.", "Without a U, r²SCAN+rVV10 can turn an insulating sulfide or selenide with moments into a metal, as r²SCAN did GaV₄S₈ in our tests, though most such metals had no gap in HSE06 either."], "caution": "Some of these results are doubtful; see the notes after them.", "values": {"magnetic_order": "ferromagnetic", "kind_of_order_is_decided_in_this_method": false, "net_moment_μB_per_formula_unit": 2.51, "magnetisation_T": 0.16, "site_moments_μB": {"Cr": 2.52, "Nb": -0.07}, "spin_polarisation_at_fermi_level_percent": -51, "list_of_orders": [{"order": "parallel spins", "energy_meV_per_magnetic_atom": 0}, {"order": "spins opposed in none of the Cr–Cr pairs at 3.39 Å, all at 7.18 Å and all at 7.88 Å", "energy_meV_per_magnetic_atom": 8.1}, {"order": "spins opposed in none of the Cr–Cr pairs at 3.39 Å, half at 7.18 Å and none at 7.88 Å", "energy_meV_per_magnetic_atom": 12.3}, {"order": "spins opposed in half of the Cr–Cr pairs at 3.39 Å, all at 7.18 Å and 3/4 at 7.88 Å", "energy_meV_per_magnetic_atom": 24}, {"order": "spins opposed in all of the Cr–Cr pairs at 3.39 Å, none at 7.18 Å and half at 7.88 Å", "energy_meV_per_magnetic_atom": 38}]}, "structure": {"cell": {"a": 15.398, "b": 3.391, "c": 7.18, "beta": 107.96}, "sites": [["Cr", "2a", 0, 0, 0], ["Nb", "4i", 0.3429, 0, 0.6737], ["S", "4i", 0.1631, 0, 0.0827], ["S", "4i", 0.1685, 0, 0.5831], ["S", "4i", 0.4953, 0, 0.2339]], "relaxed_in": "r²SCAN+rVV10", "starting_structure": "a calculated one from the Alexandria database"}, "ground_state": {"method": "r²SCAN+rVV10", "program": "dft", "energy_above_hull_meV_per_atom": 52}, "notes_on_the_results": {"notes": ["By their coarse meshes of k-points, the list's energies can be several meV off.", "The polarisation is averaged over about 0.1 eV, and is negative since it favours the minority spin.", "The magnetic order is undecided, since the lowest states are too close to rank with confidence. One of them has opposed spins and no net moment, and the values are for another.", "This is the lowest state found from 14 collinear starts. The list's distances and energies, per Cr, are from rougher runs with fewer k-points, on the structure relaxed from parallel spins. With the two compared states relaxed and with the full k-points, the best other state lies 2.8 meV per Cr higher. The list leaves out further states, from +25 up."]}}